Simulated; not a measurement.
{"formula": "TlAg2GaF6", "space_group": "R-3", "property": "spin–orbit splittings at the band edges", "method": {"name": "r²SCAN with spin–orbit coupling", "program": "dft", "known_error": "In our tests on 11 semiconductors with no atom heavier than tellurium, r²SCAN's split-off energies were typically 5% under the measured ones (in Carrier and Wei, arXiv:cond-mat/0403409), while its gaps are usually too narrow, and its spin splittings have had only one test against measurement (Sakano et al., arXiv:1205.3005)."}, "notes": ["The bands, and so the gap, were made self-consistent with spin–orbit coupling, with no atom moved.", "The crystal has an inversion, which with time reversal keeps every level twofold, so no band's spins are split.", "Coordinates of k are in the reciprocal axes of the conventional cell.", "The remaining notes are on the crystal's structure and ground state.", "r²SCAN puts Cu's and Ag's filled d levels too high, so such a compound's gap is typically 1 to 2 eV too narrow, and can close.", "With spin–orbit coupling a gap in r²SCAN is usually too narrow, so it needn't be nearer the real one than the gap without."], "values": {"r²SCAN_gap_without_the_coupling_eV": 3.37, "r²SCAN_gap_with_the_coupling_eV": 3.13, "valence_top_at": "Γ", "conduction_bottom_at": "zone-boundary point k = (0, 0, 1.5)", "valence_spin_splitting_meV": 0, "valence_spin_splitting_coefficient_α_eV_Å": 0, "conduction_spin_splitting_meV": 0, "conduction_spin_splitting_coefficient_α_eV_Å": 0}, "structure": {"cell": {"a": 6.196, "c": 13.946}, "sites": [["Tl", "3a", 0, 0, 0], ["Ag", "6c", 0, 0, 0.2616], ["Ga", "3b", 0, 0, 0.5], ["F", "18f", 0.0104, 0.2548, 0.4214]], "relaxed_in": "r²SCAN", "starting_structure": "a calculated one from the Alexandria database"}, "ground_state": {"method": "r²SCAN", "program": "dft", "energy_above_hull_meV_per_atom": 26, "magnetic_order": "none"}, "notes_on_the_results": {"notes": ["Without the coupling, neither edge is a threefold level that lies clear of the other bands, so no split-off energy is given."]}, "run_times": {"this_property": ["r²SCAN+SOC single point with band energies (10 atoms, 4×4×4 k-mesh, with a search for the band edges over many further k-points): 10 s on 16 vCPUs (Intel Xeon)."]}}